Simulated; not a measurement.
{"formula": "Ti6CuGa2", "space_group": "P-62m", "property": "magnetic ground state among collinear orders", "method": {"name": "r²SCAN", "program": "dft", "known_error": "On metals with no moment on V to Ni or in an f shell in our tests, it told rightly whether a magnet has a net moment or is an antiferromagnet in 4 of 7, gave moments to 7 of 18 that have no magnetic order, and made weak magnets' moments several times too large. Its competing phases and elements may have used any of our builds. Put on one zero, their energies agreed within 0.13 meV per atom in nine of ten, but about one magnetic run in fifty ended in another state."}, "notes": ["The moments are spins alone, and a site's is that within a sphere whose radius is about 0.4 of its atom's shortest bond.", "A label such as Ti2 counts that element's sites, in the structure's order.", "r²SCAN can give a metal moments that are too large, or that the real one lacks, and can choose the wrong order."], "caution": "Some of these results are doubtful; see the notes after them.", "structure": {"cell": {"a": 7.3, "c": 3.153}, "sites": [["Ti", "3f", 0.396, 0, 0], ["Ti", "3g", 0.7334, 0, 0.5], ["Cu", "1a", 0, 0, 0], ["Ga", "2d", "1/3", "2/3", 0.5]], "relaxed_in": "r²SCAN", "starting_structure": "a calculated one from the Alexandria database"}, "values": {"magnetic_order": "antiferromagnetic", "kind_of_order_is_decided_in_this_method": true, "net_moment_μB_per_formula_unit": 0.0, "site_moments_μB": {"Ti2": [0.6, -0.6]}, "list_of_orders": [{"order": "the ground state's order (spins opposed in all of the Ti2–Ti2 pairs at 3.14 Å and all at 4.60 Å)", "energy_meV_per_magnetic_atom": -17.5}, {"order": "spins opposed in all of the Ti2–Ti2 pairs at 3.14 Å (0.4 μB on only 1/3 of the Ti)", "energy_meV_per_magnetic_atom": -1.4}, {"order": "no moments", "energy_meV_per_magnetic_atom": 0}]}, "ground_state": {"method": "r²SCAN", "program": "dft", "energy_above_hull_meV_per_atom": 51}, "notes_on_the_results": {"notes": ["By their coarse meshes of k-points, the list's energies can be several meV off.", "Spins are opposed in all of the Ti2–Ti2 pairs at 3.15 Å and in none at 3.37 Å. The spins form alternating (001) layers, 3.2 Å apart.", "This is the lowest state found from nine collinear starts. The list's distances and energies, per magnetic atom, are from rougher runs with fewer k-points, on the structure relaxed from parallel spins. With the two compared states relaxed and with the full k-points, this state lies 17.6 meV per magnetic atom below the state without moments. The atoms that count as magnetic here are half of the Ti."]}}